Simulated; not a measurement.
{"formula": "LiIn", "space_group": "Fd-3m", "property": "the elastic constants, and the bulk, shear and Young's moduli", "method": {"name": "small strains, starting from the crystal as relaxed in vdW-DF-cx", "program": "VASP 6.6.1", "run_in": "vdW-DF-cx", "as_run": ["VASP strained the relaxed crystal, in vdW-DF-cx."], "in_general": "The cell is strained slightly along each independent direction, its atoms are relaxed, and the elastic constants are read from the stresses, in the ground state's own method and magnetic order. The moduli are Hill's means for a dense polycrystal at 0 K. They say how a perfect crystal gives at first, and nothing of when it yields or breaks. Our DFT code, VASP or ABINIT gives the forces and stresses, and our own scripts fit the constants to them. Outside our DFT code they also relax the atoms, and they correct VASP's stress for its cutoff."}, "notes": ["VASP strained the relaxed crystal, in vdW-DF-cx."], "caution": "Some of these results are doubtful; see the notes after them.", "values": {"bulk_modulus_in_GPa": 37, "shear_modulus_in_GPa": 13, "Young's_modulus_in_GPa": 35}, "structure": {"origin_choice": 2, "cell": {"a": 6.819}, "sites": [["Li", "8a", 0.125, 0.125, 0.125], ["In", "8b", 0.375, 0.375, 0.375]], "relaxed_in": "vdW-DF-cx", "starting_structure": "a measured one from the Crystallography Open Database"}, "notes_on_the_results": {"notes": ["Elastic constants in GPa (atoms relaxed under strains of about 2%): C₁₁ = 40.6, C₁₂ = 34.5, C₄₄ = 30.4.", "A polycrystal, by Hill's mean: bulk modulus 36.6 GPa, shear modulus 13.1 GPa, Young's modulus 35.0 GPa, Poisson's ratio 0.34. The crystal is so anisotropic that the mean is only a rough guide, since Reuss's and Voigt's bounds put the shear modulus between 6.6 and 19.5 GPa."]}, "run_times": {"this_calculation": ["The learned potential PET-OMat, finite-difference Hessian to precondition DFT's relaxation, 2 runs (4 atoms): 9 s each on 4 vCPUs (AMD EPYC).", "VASP, vdW-DF-cx relaxation in a fixed cell for the elastic constants, 2 runs (4 atoms, 15×15×15 k-mesh, 3 steps): 5.1 to 5.2 min each on 16 vCPUs.", "Together these used 2.7 vCPU-hours."]}}